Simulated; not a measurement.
{"material": "amorphous SiO₂/largely crystalline HfO₂ with an oxide layer of 50% La and 50% Pr", "family": "dipole layers between amorphous silica and largely crystalline hafnia", "design": {"dopant": "Pr", "codopant": "La", "share": 50}, "added_cations_1e14_per_cm2": {"La": 3.63, "Pr": 3.63}, "method": "Learned potentials made this structure. NEP89 quenched the two films, and PET-MAD relaxed them, and then, with every mass set to 25 u, melted the middle of the stack at 5000 K, held it at 3200 K for 4.5 ps, cooled it to 1400 K in 9 ps and then to 100 K, and relaxed it. r²SCAN in our DFT code at 500 eV (PAW, Γ point, dipole correction) then relaxed it for up to 12 steps, towards 0.12 eV/Å. Atoms tagged 0 stayed where the potentials put them, and those tagged 2 moved as one body. The undoped stacks' and crystalline oxides' values were calculated beforehand in our DFT code, with the same PAW files. A threshold shift is the vacuum step of a blank, which is the same stack with a layer of HfO₂, less this stack's. The learned potential is poor for open 4f shells, so it melted La in place of Pr, and only the DFT relaxation tells the two apart. There Pr is trivalent, with its 4f electrons held in the core, so their levels are left out of the gap.", "check_against_measurements": "This method missed its check: for six elements, differences between mean shifts were 0.32 V off, where 0.25 was allowed and predicting no change gives 0.44. That supports a large change's direction, and not its size. The other quantities are unchecked. No measured shift was compared for Pr.", "limits": "There is no silicon channel, gate metal or fixed charge, and the layer was put at the interface by hand. The potentials have no explicit long-range electrostatics. PET-MAD's energies favour large dipoles more than r²SCAN's do, so it probably exaggerates differences between layers. The slab's free faces can set its gap. The melt's height is fixed by an assumed volume for each oxide, which the added thickness mostly repeats.", "note": "This is one small glass. Its step scatters from glass to glass by 0.6 to 1.2 V, depending on the layer, so only the mean of many is a prediction. A state's shares are as our DFT code divides it among the atoms, and another division would give other shares.", "caution": "Some of these results are doubtful; see the notes after them.", "zero_of_the_shifts": "The blank only adds HfO₂ to HfO₂, which should shift nothing, yet its vacuum step lies 0.26 ± 0.05 V from that of the stack with no layer, for an unknown cause. So the zero of these shifts is unsure by about that much, and those from the blank were mostly more negative than the measured ones.", "threshold_shift_of_all_cells_V": {"mean": -0.665, "standard_error": 0.074, "cells": 126, "mean_from_the_stack_with_no_layer": -0.4}, "r2SCAN": {"vacuum_step_hafnia_less_silica_eV": -0.77, "slab_gap_eV": 3.633, "highest_filled_state_shares": {"O": 0.94, "Si": 0.02, "Hf": 0.01, "Pr": 0.01, "La": 0.02}, "lowest_empty_state_shares": {"O": 0.46, "Si": 0.0, "Hf": 0.53, "Pr": 0.01, "La": 0.0}, "threshold_shift_V": 0.036, "largest_force_left_eV_per_angstrom": 0.911, "dopants": {"La": {"effective_coordination_number": 4.85, "oxygen_bond_angstrom": 2.402, "share_of_its_oxygens_on_Si": 0.55, "share_of_its_oxygens_on_Hf": 0.45}, "Pr": {"effective_coordination_number": 5.18, "oxygen_bond_angstrom": 2.41, "share_of_its_oxygens_on_Si": 0.37, "share_of_its_oxygens_on_Hf": 0.74}}, "Si_O_Si_bridges": 41, "oxygens_on_one_Si": 14, "O_O_bonds": 0}, "structure_from_the_learned_potentials": {"cell_angstrom": [10.5, 10.5, 30.0], "elements": "O O Si O O O O O O O Si O O O Si Si O O Si Si O O Si Si O O Si O Si Si O Si Si Si Si Si O Si Si O Si O Si O O O O O Si O O O O O O Si O O O O O O O Si O O Si O O O O O O Hf Hf Hf O O O Hf O O O O O Hf O O O Hf Hf Hf O O O Hf O O O O O Hf O O O O O O O Hf O O O O Hf O Hf O O Hf Hf O O O Hf O O O O O Hf O Hf Hf Hf Hf O Hf O O O Hf O Hf Pr O O O O O O O La O O Pr Pr La O O La Pr La O", "tags": "10100010110100101111011010000011100011111111101011110000100000100001011122112221211122111112122221211212212122121111121221112222222111121112222111111111111111111111", "positions_angstrom": [[8.616, 8.376, 10.32], [10.096, 2.97, 6.298], [10.393, 0.485, 11.288], [10.276, 7.886, 8.422], [8.275, 9.634, 7.778], [0.673, 5.413, 7.54], [8.207, 4.1, 10.716], [6.567, 9.819, 5.633], [1.325, 6.356, 9.971], [0.814, 3.004, 14.308], [7.968, 6.648, 6.647], [7.459, 0.576, 13.651], [10.433, 0.871, 7.843], [6.603, 4.826, 8.639], [3.16, 6.003, 13.57], [10.237, 1.318, 6.288], [8.653, 2.646, 14.961], [3.36, 7.584, 13.229], [7.41, 10.46, 12.188], [1.657, 5.116, 10.937], [8.426, 7.992, 5.792], [3.665, 1.808, 11.253], [7.798, 1.31, 15.066], [3.906, 7.888, 8.197], [2.053, 5.507, 12.435], [9.047, 0.356, 5.664], [1.273, 0.52, 8.674], [5.052, 3.951, 6.818], [8.095, 9.594, 6.165], [8.754, 8.41, 8.73], [5.271, 2.63, 13.169], [5.733, 4.185, 12.791], [3.172, 2.595, 9.946], [2.573, 0.771, 6.134], [4.541, 2.48, 7.269], [5.128, 10.182, 6.298], [4.555, 5.19, 13.297], [1.57, 2.448, 15.582], [7.998, 7.559, 11.589], [6.969, 6.476, 10.878], [6.865, 4.937, 10.26], [3.106, 1.95, 15.38], [4.79, 1.343, 12.316], [2.74, 4.12, 10.272], [8.535, 0.081, 15.86], [2.347, 10.496, 7.57], [6.076, 0.622, 11.495], [4.578, 6.407, 8.049], [9.643, 3.475, 10.283], [0.192, 4.409, 11.109], [5.688, 4.248, 11.13], [10.03, 2.038, 10.847], [7.896, 7.128, 8.216], [5.435, 1.147, 6.98], [3.135, 2.264, 6.472], [9.962, 4.317, 7.261], [8.816, 0.051, 11.472], [4.354, 2.448, 8.875], [2.32, 7.533, 7.959], [6.473, 6.124, 6.29], [8.878, 5.3, 6.537], [1.109, 0.936, 5.453], [4.08, 8.464, 9.677], [0.96, 6.769, 8.434], [9.624, 3.639, 8.707], [4.681, 8.892, 7.184], [5.628, 5.337, 7.441], [1.877, 1.892, 9.302], [3.78, 10.468, 5.374], [0.742, 0.183, 12.586], [4.153, 0.076, 13.085], [0.656, 10.261, 9.987], [5.772, 5.632, 22.615], [7.027, 2.13, 24.196], [10.295, 5.571, 20.305], [6.799, 0.188, 17.657], [8.496, 5.635, 22.802], [5.773, 2.131, 22.614], [5.735, 0.382, 24.571], [6.996, 5.982, 17.826], [5.734, 7.387, 24.571], [1.909, 5.071, 20.277], [0.838, 1.023, 16.14], [0.029, 8.75, 15.994], [0.48, 3.883, 24.563], [9.612, 7.383, 23.089], [8.619, 1.51, 18.107], [4.33, 7.53, 20.944], [8.286, 5.504, 19.516], [8.798, 1.984, 20.047], [5.035, 2.102, 20.208], [7.029, 9.129, 24.196], [5.549, 6.597, 16.616], [3.248, 2.134, 22.81], [5.776, 9.128, 22.613], [9.61, 3.883, 23.088], [0.481, 0.382, 24.564], [5.189, 9.418, 18.54], [8.497, 9.132, 22.802], [8.531, 6.727, 16.92], [5.741, 5.809, 19.454], [4.36, 7.386, 23.101], [7.179, 0.161, 19.974], [8.177, 7.381, 24.619], [2.922, 3.883, 24.623], [5.463, 1.721, 18.312], [5.734, 3.885, 24.571], [4.712, 4.011, 20.972], [8.175, 3.883, 24.615], [1.772, 9.132, 24.196], [3.247, 7.169, 18.264], [0.48, 7.383, 24.564], [7.236, 7.988, 20.369], [7.012, 3.022, 20.267], [6.83, 4.929, 20.815], [0.315, 2.261, 19.421], [1.854, 3.565, 18.85], [0.523, 5.627, 22.607], [0.295, 5.208, 18.404], [1.774, 5.631, 24.195], [7.029, 5.633, 24.196], [4.441, 0.311, 20.992], [9.832, 7.445, 20.864], [7.013, 4.187, 17.134], [9.61, 0.384, 23.09], [3.245, 9.135, 22.81], [2.921, 0.384, 24.626], [3.246, 5.634, 22.809], [0.52, 2.131, 22.608], [8.177, 0.382, 24.618], [4.361, 0.384, 23.102], [9.601, 0.352, 20.976], [10.124, 10.29, 17.185], [8.842, 9.115, 20.013], [5.618, 9.087, 20.476], [4.362, 3.885, 23.099], [0.35, 9.702, 18.973], [4.555, 8.258, 16.97], [6.23, 9.241, 16.241], [0.522, 9.128, 22.608], [8.493, 2.132, 22.802], [1.774, 2.132, 24.195], [2.92, 7.383, 24.624], [3.705, 5.919, 19.71], [2.156, 10.203, 14.411], [1.417, 3.432, 16.877], [7.135, 4.517, 13.431], [8.414, 9.295, 18.065], [9.448, 3.857, 21.014], [7.036, 8.814, 12.259], [2.976, 8.711, 15.919], [2.675, 5.731, 15.056], [1.296, 6.715, 16.545], [8.855, 7.018, 12.798], [3.645, 4.379, 18.278], [9.358, 3.876, 16.909], [1.559, 0.48, 20.503], [8.247, 8.127, 15.295], [3.0, 2.106, 19.666], [6.465, 1.498, 15.972], [9.548, 4.443, 13.492], [4.897, 3.239, 16.493], [4.609, 8.622, 11.752], [10.114, 5.439, 15.362]]}, "structure_after_r2SCAN": {"cell_angstrom": [10.5, 10.5, 30.0], "elements": "O O Si O O O O O O O Si O O O Si Si O O Si Si O O Si Si O O Si O Si Si O Si Si Si Si Si O Si Si O Si O Si O O O O O Si O O O O O O Si O O O O O O O Si O O Si O O O O O O Hf Hf Hf O O O Hf O O O O O Hf O O O Hf Hf Hf O O O Hf O O O O O Hf O O O O O O O Hf O O O O Hf O Hf O O Hf Hf O O O Hf O O O O O Hf O Hf Hf Hf Hf O Hf O O O Hf O Hf Pr O O O O O O O La O O Pr Pr La O O La Pr La O", "tags": "10100010110100101111011010000011100011111111101011110000100000100001011122112221211122111112122221211212212122121111121221112222222111121112222111111111111111111111", "positions_angstrom": [[8.679, 8.3, 10.333], [10.096, 2.97, 6.298], [10.14, 0.462, 11.17], [10.276, 7.886, 8.422], [8.275, 9.634, 7.778], [0.673, 5.413, 7.54], [8.084, 4.019, 10.71], [6.567, 9.819, 5.633], [1.307, 6.411, 9.982], [0.537, 2.87, 14.041], [7.968, 6.648, 6.647], [7.424, 0.878, 13.276], [10.433, 0.871, 7.843], [6.603, 4.826, 8.639], [3.037, 5.842, 13.641], [10.237, 1.318, 6.288], [8.446, 2.612, 14.988], [3.523, 7.35, 13.31], [7.248, 10.532, 11.94], [1.566, 5.136, 10.925], [8.426, 7.992, 5.792], [3.458, 1.847, 11.213], [7.486, 1.34, 14.859], [3.906, 7.888, 8.197], [1.97, 5.488, 12.424], [9.047, 0.356, 5.664], [1.273, 0.52, 8.674], [5.052, 3.951, 6.818], [8.095, 9.594, 6.165], [8.754, 8.41, 8.73], [5.197, 2.47, 13.039], [5.556, 4.065, 12.784], [3.1, 2.645, 9.877], [2.573, 0.771, 6.134], [4.541, 2.48, 7.269], [5.128, 10.182, 6.298], [4.299, 4.803, 13.511], [1.047, 2.327, 15.43], [7.943, 7.56, 11.577], [6.907, 6.484, 10.856], [6.773, 4.931, 10.279], [2.622, 1.89, 15.347], [4.566, 1.244, 12.207], [2.638, 4.16, 10.203], [7.981, -0.049, 15.58], [2.347, 10.496, 7.57], [5.773, 0.466, 11.336], [4.578, 6.407, 8.049], [9.573, 3.492, 10.278], [0.056, 4.527, 11.059], [5.528, 4.316, 11.131], [10.066, 2.11, 10.912], [7.896, 7.128, 8.216], [5.435, 1.147, 6.98], [3.135, 2.264, 6.472], [9.962, 4.317, 7.261], [8.471, 0.236, 10.9], [4.354, 2.448, 8.875], [2.32, 7.533, 7.959], [6.473, 6.124, 6.29], [8.878, 5.3, 6.537], [1.109, 0.936, 5.453], [4.064, 8.463, 9.677], [0.96, 6.769, 8.434], [9.624, 3.639, 8.707], [4.681, 8.892, 7.184], [5.628, 5.337, 7.441], [1.832, 1.946, 9.194], [3.78, 10.468, 5.374], [0.166, -0.084, 12.573], [3.854, 0.012, 12.963], [0.631, 10.298, 9.985], [5.2, 5.319, 22.386], [6.455, 1.817, 23.967], [9.728, 5.314, 20.165], [6.222, 0.121, 17.306], [7.923, 5.321, 22.572], [5.2, 1.818, 22.385], [5.163, 0.068, 24.342], [6.479, 6.135, 17.916], [5.161, 7.074, 24.341], [1.381, 4.815, 20.088], [0.364, 0.832, 15.839], [-0.59, 8.576, 15.837], [-0.092, 3.57, 24.333], [9.039, 7.07, 22.86], [8.07, 1.336, 17.906], [3.809, 7.268, 20.712], [7.728, 5.168, 19.426], [8.257, 1.71, 19.851], [4.415, 1.806, 19.943], [6.457, 8.816, 23.967], [5.403, 6.848, 16.395], [2.675, 1.82, 22.581], [5.203, 8.815, 22.383], [9.037, 3.57, 22.859], [-0.091, 0.069, 24.334], [4.604, 9.288, 18.303], [7.925, 8.819, 22.573], [8.2, 6.51, 17.049], [5.138, 5.436, 19.327], [3.787, 7.072, 22.871], [6.667, -0.168, 19.799], [7.604, 7.068, 24.39], [2.349, 3.57, 24.393], [4.9, 1.567, 18.029], [5.161, 3.572, 24.342], [4.116, 3.655, 20.77], [7.602, 3.57, 24.385], [1.2, 8.818, 23.967], [2.808, 6.98, 18.025], [-0.093, 7.069, 24.334], [6.613, 7.668, 19.628], [6.43, 2.66, 20.041], [6.235, 4.523, 20.63], [-0.226, 1.992, 19.236], [1.275, 3.34, 18.631], [-0.049, 5.314, 22.377], [-0.22, 5.033, 18.285], [1.201, 5.317, 23.966], [6.456, 5.32, 23.966], [3.853, 0.009, 20.748], [9.194, 7.195, 20.631], [6.353, 4.341, 17.087], [9.038, 0.07, 22.861], [2.672, 8.822, 22.581], [2.348, 0.07, 24.396], [2.673, 5.321, 22.58], [-0.052, 1.818, 22.379], [7.604, 0.068, 24.388], [3.789, 0.07, 22.872], [9.04, 0.051, 20.752], [9.547, 10.188, 16.912], [8.284, 8.88, 19.628], [5.074, 8.839, 20.194], [3.789, 3.572, 22.87], [-0.308, 9.466, 18.712], [4.014, 8.238, 16.69], [5.449, 9.431, 15.875], [-0.05, 8.815, 22.379], [7.921, 1.819, 22.573], [1.202, 1.819, 23.965], [2.347, 7.07, 24.394], [3.135, 5.692, 19.474], [1.816, 10.257, 14.242], [0.663, 3.249, 16.705], [6.929, 4.498, 13.415], [7.781, 9.162, 17.683], [8.911, 3.531, 20.81], [7.022, 8.87, 12.186], [2.322, 8.636, 15.754], [2.391, 5.646, 15.082], [0.789, 6.66, 16.429], [8.7, 6.992, 12.828], [3.044, 4.156, 18.045], [8.648, 4.038, 16.862], [0.948, 0.267, 20.297], [7.761, 7.814, 15.27], [2.418, 1.834, 19.407], [6.101, 1.58, 15.681], [9.322, 4.321, 13.393], [4.449, 3.229, 16.296], [4.572, 8.498, 11.782], [9.653, 5.436, 15.237]]}, "notes_on_the_results": {"known_limit": "Where our DFT code holds a lanthanide's 4f shell in the core, it uses pslibrary's PAW files with an added f projector. That projector was set by agreement with VASP, so a repeat in VASP isn't wholly independent. "}, "run_times": ["melt and quench of 2 cells with the learned potential PET-MAD, 64 runs (164 atoms): 2,612 to 6,873 s each on 4 vCPUs (AMD EPYC, Intel Xeon).", "r²SCAN relaxation in our DFT code, 126 runs (164 atoms): 172 to 1,145 s each on 16 vCPUs (AMD EPYC, Intel Xeon).", "HSE06 single point in our DFT code, 4 runs (164 atoms): 485 to 807 s each on 16 vCPUs (AMD EPYC, Intel Xeon)."]}